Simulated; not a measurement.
{"formula": "La12Ni5Zn", "space_group": "Immm", "property": "Bader charges", "method": {"name": "r²SCAN, with Bader's analysis of the density", "program": "our DFT code", "known_error": "In our tests on over 100 crystals, our DFT code's and VASP's mean charges of an element differed by 0.01 e in the median, and by about 0.3 e at most, in perchlorates, where our DFT code's match a calculation with all the electrons."}, "notes": ["Sites are numbered by element in the order of the structure's list, and are given only where an element's atoms differ by 0.05 e or more.", "A Bader charge is not an oxidation state: in a salt it's usually smaller, and in an alloy it also counts how the atoms share the space.", "Our own script averages the atoms' charges, and gives any maximum of the density on a bond between two like atoms of a non-metal or metalloid to those atoms.", "Electrons between the atoms, as in an electride, count as an atom's unless the density has a maximum there."], "values": {"mean_charges_e": {"La": 0.75, "Ni": -1.48, "Zn": -1.6}, "charges_of_unlike_sites_e": {"La1": 0.59, "La2": 0.8, "La3": 0.86, "Ni1": -1.69, "Ni2": -1.37, "Ni3": -1.48}, "mean_basin_volumes_Å3": {"La": 29.5, "Ni": 23.7, "Zn": 37.9}}, "structure": {"cell": {"a": 9.675, "b": 10.147, "c": 10.399}, "sites": [["La", "8l", 0, 0.1888, 0.1991], ["La", "8m", 0.3041, 0, 0.3293], ["La", "8n", 0.3062, 0.1748, 0], ["Ni", "2a", 0, 0, 0], ["Ni", "4g", 0, 0.3674, 0], ["Ni", "4j", 0.5, 0, 0.1316], ["Zn", "2c", 0.5, 0.5, 0]], "relaxed_in": "r²SCAN", "starting_structure": "a calculated one from the Alexandria database"}, "ground_state": {"method": "r²SCAN", "program": "our DFT code", "energy_above_hull_meV_per_atom": 8, "magnetic_order": "none"}, "run_times": {"this_property": ["Our DFT code, r²SCAN single point with Bader charges (18 atoms, 192 k-points): 61 s on 16 vCPUs (Intel Xeon)."]}}